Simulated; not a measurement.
{"formula": "K7PbBi2B15O30", "space_group": "R32", "property": "band gap under pressure", "method": {"name": "r²SCAN, from cells of slightly less and more volume with the shape and atoms relaxed, at 0 K", "program": "dft", "known_error": "In our tests of r²SCAN on nine mostly stiff crystals without moments, the gap's dE/d ln V was on average 1.0 eV from the measured one and its dE/dP 7 meV per GPa, though a soft crystal's error per GPa can be many times that."}, "notes": ["The slopes leave out spin–orbit coupling, which can change them.", "The remaining notes are on the crystal's structure and ground state.", "With spin–orbit coupling a gap in r²SCAN is usually too narrow, so it needn't be nearer the real one than the gap without."], "caution": "Some of these results are doubtful; see the notes after them.", "structure": {"cell": {"a": 13.327, "c": 15.397}, "sites": [["K", "3a", 0, 0, 0], ["K", "9d", 0.4878, 0, 0], ["K", "9e", 0.4721, 0, 0.5], ["Pb", "3b", 0, 0, 0.5], ["Bi", "6c", 0, 0, 0.265], ["B", "9d", 0.7485, 0, 0], ["B", "18f", 0.083, 0.557, 0.2839], ["B", "18f", 0.0971, 0.5634, 0.7993], ["O", "18f", 0.0094, 0.8186, 0.0771], ["O", "18f", 0.0185, 0.4952, 0.2117], ["O", "18f", 0.034, 0.5974, 0.3432], ["O", "18f", 0.0493, 0.1434, 0.6265], ["O", "18f", 0.0579, 0.1766, 0.1958]], "relaxed_in": "r²SCAN", "starting_structure": "a calculated one from the Materials Cloud three-dimensional crystals database, as copied in the data set Massive Atomic Diversity"}, "values": {"gap_slope_with_pressure_meV_per_GPa": null, "gap_slope_with_log_volume_eV": null, "least_direct_gap_slope_with_log_volume_eV": null, "hydrostatic_bulk_modulus_GPa": 45.7}, "ground_state": {"method": "r²SCAN", "program": "dft", "energy_above_hull_meV_per_atom": 19, "band_gap_eV": 3.67, "band_gap_with_spin_orbit_eV": 3.09, "magnetic_order": "none"}, "notes_on_the_results": {"notes": ["With 2% less and more volume (steps of 0.02 in ln V), and the shape and atoms relaxed, the pressure changes by +0.94 and −0.89 GPa, which is a bulk modulus of 45.7 GPa. Each 1% of volume changes a by 0.37% and c by 0.25%.", "The r²SCAN gap changes by −31 meV when squeezed and by +69 meV when stretched. Those make no single slope. The squeezed side alone gives a dE/d ln V of 1.56 eV and the stretched side 3.46, and neither counts as a result.", "The least direct gap changes by −29 meV when squeezed and by +62 meV when stretched. Those make no single slope. The squeezed side alone gives a dE/d ln V of 1.47 eV and the stretched side 3.11, and neither counts as a result.", "Its elastic constants didn't settle whether the structure is mechanically stable, and these results are for it with its symmetry kept.", "The remaining notes are on the crystal's structure and ground state.", "The ground state's band edges weren't searched for again with spin–orbit coupling, so its gap with that may be too wide.", "Without spin–orbit coupling, a wide gap in r²SCAN of an oxide of Bi is typically within about 10% of the measured edge of absorption."]}, "run_times": {"this_property": ["r²SCAN relaxation in a fixed cell, 5 runs (55 atoms, 54 k-points): from 28 s (1 step) to 87 s (9 steps) on 16 vCPUs (AMD EPYC), summing to 5.6 min.", "r²SCAN single point with band energies, 3 runs (55 atoms, 3×3×3 k-mesh, bands at 9 k-points): 15 to 18 s each on 16 vCPUs (AMD EPYC), summing to 50 s.", "Together these used 1.7 vCPU-hours."]}}